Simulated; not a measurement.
{"fragment": "SiH3SiHSiH3", "formula": "Si3H7", "covered_by": "PF3*, 3 in the cell, or 3.1 a nm²", "face": "CsCl-type RuSi(110)", "about": "Part of a network of reactions for the thermal atomic layer deposition of RuSi on itself. The slab was cut from the crystal at rev-vdW-DF2's lattice (a = 2.931 Å), and is 6.3 Å thick, with its lowest 50% of atoms held and Ru and Si outermost. In rev-vdW-DF2 it had the lowest surface energy of 8 endings of 5 low-index faces that aren't polar, each in its smallest cell, at chemical potentials midway between those of the film's equilibria with its two neighbouring solids. In rev-vdW-DF2's tests of this slab with Cl, CO and an adatom, a finer k-mesh than the energies' moved an energy of adsorption by up to 0.03 eV (1.5%), a wider cell (where the site was the same) by 0.02 eV (1.1%), and more held layers by 0.04 eV (2.2%), where the percentages are of those energies' mean size. The film is taken to be this form of the crystal, though it may grow in another, or be amorphous.", "method": "Plane-wave PAW DFT in our DFT code. rev-vdW-DF2 made the structures and vibrations, from starts that learned potentials proposed, and r²SCAN+rVV10, optB88-vdW and RPBE are single points on those structures. optB88-vdW is close kin to rev-vdW-DF2, so their agreement shows little. RPBE has no dispersion, so it binds large fragments too weakly, to the slab and to each other. A star marks what is adsorbed. Energies are electronic, with no zero-point energy unless they say so. PET-MAD ran with D3 dispersion. The slab is Ru32Si32, with its lowest 32 atoms held, in a cell of 0.97 nm² by 25 Å, with a dipole correction. Its k-mesh is 2×2 shifted for structures and 3×3 for energies, which are extrapolated from a Gaussian smearing of 0.2 eV. Each energy had a search for lower electronic states. rev-vdW-DF2's also tested for a magnet, and the other methods have spin only where it found one. In a bond or a structure the slab's atoms are marked (s) and the layer's (l), and z is from the slab's highest atom under the layer alone. Atoms count as bonded within 1.22 times the sum of their covalent radii plus 0.1 Å, and hollows of different stacking aren't told apart. Wavenumbers are with the slab held still, so by the reduced mass the stretch of a bond to one of its atoms is too low, by up to about half where that atom is much the lighter. The layer is held still too, so the stretch of a heavy atom's bond to one of its light atoms can be several times too low. The layer's copies are spectators, and whatever the equation names is added to them. Every structure has that same count, which stay whole on the slab but are arranged anew, and its energy is taken against the layer alone, as its own search arranged it, which needn't be the lowest way. What is added can squeeze the spectators into the rest of a small cell, which can cost more than on a wide face at this coverage. Only a metal atom that is added, bare or in a complex, may bond to spectators, and not if one of its ligands is their like. Any other bond to one counts as another species, and so as another step. Whether such a layer would form, or last at a process's temperature, isn't tested here.", "the_layer_alone_in_rev-vdW-DF2": {"copies_by_their_bonds": {"P to 1 Ru": 3}}, "known_errors": ["Against 9 binding energies of H, O and small molecules on Ru, Rh and Ir, derived from measurements, the mean absolute error was 0.33 eV (29% of the mean size) in rev-vdW-DF2, 0.49 (43%) in r²SCAN+rVV10, 0.33 (29%) in optB88-vdW and 0.29 (25%) in RPBE. In rev-vdW-DF2, all of them were too strong. RPBE's error is mostly that of NH₃ and two alkanes, which it binds too weakly or not at all. In rev-vdW-DF2, 7 differences between them of over 0.2 eV (0.61 on average) were 25% off, and 100% had the right sign. So rev-vdW-DF2 missed our pass mark (0.2 eV and 25%, with differences under 50% off and 85% right in sign). Trends between faces are barely tested. No measured case had a halogen, a precursor or a large ligand, or was on Mo or a compound.", "That check is of clean faces. Among spectators only two values were checked, water's binding among O on Ru and CO's barrier to burning among O on Rh (with 0.44 of a layer, against the measured 0.5), and the mean absolute error was 0.18 eV (20% of the mean size) in rev-vdW-DF2, 0.33 (37%) in r²SCAN+rVV10, 0.18 (21%) in optB88-vdW and 0.27 (30%) in RPBE. These are too few for a pass.", "A lower arrangement may exist. A fragment that is no step's reactant has seldom had such a start.", "Of 161 random states and tops on covered faces, a search twice as long from another seed found one lower by over 0.1 eV for 29 (18%), by 1.12 eV at most, and only a higher one for 25. It found one for 1 of the 2 that had none.", "In 14 random cases with no spin in the narrower cells, VASP's r²SCAN+rVV10 gave the saddles' heights over their two ends within 0.008 eV of this program's on average (1.0% of their mean size), and 0.04 eV at worst."], "search": "The learned potential PET-MAD relaxed 72 starts, and then 32 changes to the lowest. One more had DFT's state on the clean face, held while the spectators settled. Some were set aside, as it broke up (31 starts); a spectator rose out of contact with the slab (5 starts). Another learned potential relaxed the lowest again. DFT relaxed 6 of the proposed structures.", "reaction": "3 SiH4(g) → SiH3SiHSiH3* + 2.5 H2(g)", "its_energy_eV": {"covered": {"rev-vdW-DF2": -2.0, "r²SCAN+rVV10": -2.25, "optB88-vdW": -1.81, "RPBE": -0.12, "range": "2.13 eV, 138% of their mean size (0.44 eV without RPBE)", "signs": "agree"}, "clean": {"rev-vdW-DF2": -3.13, "r²SCAN+rVV10": -3.45, "optB88-vdW": -2.6, "RPBE": -1.67}}, "rise_from_the_clean_face_eV": {"rev-vdW-DF2": 1.13, "r²SCAN+rVV10": 1.2, "optB88-vdW": 0.79, "RPBE": 1.55, "range": "0.76 eV, 65% of their mean size (0.41 eV without RPBE)", "signs": "agree"}, "in_rev-vdW-DF2": {"bonded": "Si to 2 Ru and 1 Si; Si to 2 Ru; H to 1 Ru", "bonded_on_the_clean_face": "Si to 2 Ru and 1 Si (×2); H to 1 Ru (×3); Si to 2 Ru", "bonds_to_the_slab_Å": {"Si5–Ru(s)": [2.45, 2.52], "Si5–Si(s)": [2.89], "Si7–Ru(s)": [2.39, 2.64], "H8–Ru(s)": [1.73]}, "own_bonds_Å": {"Si1–H2": 1.49, "Si1–H3": 1.49, "Si1–H4": 1.49, "Si1–Si5": 2.37, "Si5–H6": 1.5, "Si5–Si7": 2.87, "Si7–H8": 1.69, "Si7–H9": 1.49, "Si7–H10": 1.49}, "bader_charge_e": 0.47, "bader_charges_e": {"Si1": 1.99, "Si5": 0.83, "Si7": 1.89}, "work_function_eV": {"the_layer_alone": 5.3, "with_it": 5.23}, "wavenumbers_cm-1": "66 115 128 139 141 184 222 252 304 314 428 464 499 521 571 643 679 734 837 914 917 947 1273 1584 2135 2146 2159 2163 2178 2182", "to_the_nearest_spectators_Å": ["H6–F(l) 2.44", "Si5–F(l) 3.29", "Si1–F(l) 3.46"], "structure_Å": "Si1 0.00 0.00 3.57; H2 0.61 1.14 4.32; H3 -0.83 -0.79 4.53; H4 1.09 -0.86 3.03; Si5 -1.42 0.88 1.90; H6 -2.48 1.53 2.73; Si7 -3.09 -1.46 1.97; H8 -3.98 -2.84 1.59; H9 -4.11 -0.83 2.86; H10 -2.17 -2.22 2.86; Si(s) 0.28 -0.35 -0.08; Ru(s) -2.31 -0.45 -0.05; Ru(s) -0.74 1.94 -0.20; Ru(s) -4.07 -2.72 -0.13; F(l) -4.84 1.92 3.23; F(l) 0.32 3.40 3.08; F(l) 0.15 -3.35 2.73"}, "doubts": ["Some of these results are doubtful; see the notes after them."], "notes_on_the_results": {"doubts": ["In rev-vdW-DF2 1 of 6 starts of SiH3SiHSiH3* didn't stay as they were. The lowest of those became SiH3SiHSiH2* + H*, 0.14 eV above the given state, which may be short-lived.", "In rev-vdW-DF2 1 of 6 starts of SiH3SiHSiH3* on the clean face didn't stay as they were. The lowest of those became SiH3SiHSiH2* + H*, 0.81 eV above the given state, which may be short-lived."]}, "run_times": ["a search for a fragment's layers with the learned potential PET-MAD (96 atoms): 1,677 s on 16 vCPUs (AMD EPYC).", "anneals by molecular dynamics, and relaxations with a learned potential, and not DFT (76 atoms): 158 s on one shared H100.", "relaxations with a learned potential, and not DFT, 2 runs (76 to 86 atoms): 2 s each on one shared H100.", "rev-vdW-DF2 relaxation of a slab in our DFT code, 11 runs (76 to 86 atoms): 50 to 110 s each on 16 vCPUs (AMD EPYC, Intel Xeon).", "rev-vdW-DF2 single point on a slab in our DFT code, with a search for lower electronic states, 4 runs (76 to 86 atoms): 26 to 271 s each on 16 vCPUs (AMD EPYC, Intel Xeon).", "a search for a fragment's poses with the learned potential PET-MAD (74 atoms): 534 s on 16 vCPUs (AMD EPYC).", "a search for a fragment's poses among spectators with the learned potential PET-MAD (86 atoms): 465 s on 16 vCPUs (AMD EPYC).", "a search for spectators' places around a held fragment with the learned potential PET-MAD (86 atoms): 165 s on 16 vCPUs (Intel Xeon).", "r²SCAN+rVV10 single point on a slab in our DFT code, with a search for lower electronic states, 2 runs (76 to 86 atoms): 88 to 335 s each on 16 vCPUs (AMD EPYC, Intel Xeon).", "optB88-vdW single point on a slab in our DFT code, with a search for lower electronic states, 2 runs (76 to 86 atoms): 39 to 74 s each on 16 vCPUs (AMD EPYC, Intel Xeon).", "RPBE single point on a slab in our DFT code, with a search for lower electronic states, 2 runs (76 to 86 atoms): 27 to 37 s each on 16 vCPUs (AMD EPYC, Intel Xeon).", "rev-vdW-DF2 force constants of an adsorbate by finite differences in our DFT code, 2 runs (86 atoms): 634 to 655 s each on 16 vCPUs (Intel Xeon)."]}